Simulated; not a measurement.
{"formula": "Y2CuAu", "space_group": "P2_1/m", "property": "Bader charges", "method": {"name": "r²SCAN, with Bader's analysis of the density", "program": "our DFT code", "known_error": "In our tests on over 100 crystals, our DFT code's and VASP's mean charges of an element differed by 0.01 e in the median, and by about 0.3 e at most, in perchlorates, where our DFT code's match a calculation with all the electrons."}, "notes": ["A Bader charge is not an oxidation state: in a salt it's usually smaller, and in an alloy it also counts how the atoms share the space.", "Our own script averages the atoms' charges, and gives any maximum of the density on a bond between two like atoms of a non-metal or metalloid to those atoms.", "Electrons between the atoms, as in an electride, count as an atom's unless the density has a maximum there.", "The values leave out spin–orbit coupling."], "caution": "The crystal's structure or ground state is in some doubt; see the notes after the results.", "structure": {"cell": {"a": 5.713, "b": 4.553, "c": 7.481, "beta": 110.76}, "sites": [["Y", "2e", 0.2166, 0.25, 0.4279], ["Y", "2e", 0.2274, 0.25, 0.9287], ["Cu", "2e", 0.6553, 0.25, 0.2943], ["Au", "2e", 0.6591, 0.25, 0.788]], "relaxed_in": "r²SCAN", "starting_structure": "a calculated one from the Alexandria database"}, "values": {"mean_charges_e": {"Y": 1.63, "Cu": -1.26, "Au": -2.0}, "mean_basin_volumes_Å3": {"Y": 16.9, "Cu": 24.6, "Au": 32.6}}, "ground_state": {"method": "r²SCAN", "program": "our DFT code", "energy_above_hull_meV_per_atom": 4, "magnetic_order": "none"}, "notes_on_the_results": {"notes": ["The remaining notes are on the crystal's structure and ground state.", "Learned potentials relaxed some other structures of this formula and put them higher, and DFT didn't calculate them, so one may still be lower."]}, "run_times": {"this_property": ["Our DFT code, r²SCAN single point with Bader charges (8 atoms, 490 k-points): 15 s on 16 vCPUs (AMD EPYC)."]}}